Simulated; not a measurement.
{"material": "monolayer h-BN on Pb(110)", "family": "monolayer boron nitride on conductors", "design": {"channel": "h-BN", "contact": "Pb", "face": "(110)"}, "system": "monolayer h-BN on Pb(110)", "channel": "h-BN", "contact": "Pb", "contact_structure": "fcc", "contact_face": "(110)", "method": "One unstrained sheet on a slab of the contact, relaxed in r²SCAN+rVV10 by our DFT code, with 0.1 eV of Gaussian smearing, from a structure that the learned potential PET-MAD had chosen and relaxed. The free sheet's HSE06 band edges, with spin–orbit shifts from r²SCAN in VASP, are placed by the electrostatic potential at the sheet's innermost atoms. The values are the cells' weighted mean.", "check_against_measurements": {"summary": "Against published spectra on nine clean conductors (graphite, and faces of Cu, Ni, Pt, Ir, Rh and Ru, such as those of Fernandez et al.), the hole barriers were all too low, by 0.49 eV on average. The change from one contact to another was 0.40 eV off (root mean square), against 0.93 for predicting no change, or 0.39 against 0.52 without Ni. Rh counts at the upper of its two bands, and Ru at an upper band that was read by eye from a figure of Brugger et al. (2008). With the value that they state, the change is 1.14 eV off, against 1.44. A tenth measured contact gave no result. The other properties, the metallic compounds and the layered conductors but graphite weren't compared. These figures are from single relaxations, with no second start close to the contact.", "properties": {"hole barrier": {"bar": "missed, with an error in a change of 1.14 eV if Ru counts at its source's own value, against a bar of 0.40 and 1.44 for predicting no change, though the least resolved change rests on the 0.40 eV that its upper band gives", "least_change_taken_as_resolved": "0.4 eV"}}}, "known_limit": "A grown sheet's large moiré, with its tightly and loosely bound regions, isn't represented. Free h-BN's calculated conduction edge lies at Γ and near the vacuum level, so it is probably a diffuse state outside the sheet, which a contact would move. It was shifted rigidly all the same. The barrier to the sheet's own band at K is about 0.5 eV higher.", "limits": "This is an ideal, clean and static contact to an undoped sheet, unlike a metal that is evaporated straight onto one. The free sheet's edges are moved rigidly, which leaves out the contact's screening of the gap and the mixing of their states. Barriers read from transistors can be far lower. Only pure Fe, Co and Ni have spin, and no charge density wave is looked for, though a contact's free top layer can relax into one. The sheet can shift one thin slab's work function by up to about 0.3 eV.", "definitions": "The electron barrier is the sheet's conduction edge less the Fermi level, and the hole barrier the Fermi level less its valence edge. The spacing is between the two facing planes of atoms. The work of separation parts the two without letting either relax.", "free_sheet": {"structure": "honeycomb", "lattice_A": [2.499, 2.499], "ionisation_energy_eV": 6.576, "electron_affinity_eV": 0.955}, "values": {"electron_barrier_eV": 2.412, "hole_barrier_eV": 3.209, "work_function_of_slab_underside_eV": 3.775, "vacuum_level_change_on_adding_sheet_eV": -0.345, "rigid_work_of_separation_J_per_m2": 0.251, "spacing_between_outer_planes_A": 3.507}, "cells": [{"contact_thickness": "5 planes", "contact_strains": [0.0091, -0.0113], "area_A2": 86.56, "weight": 0.5, "values": {"electron_barrier_eV": 2.369, "hole_barrier_eV": 3.252, "work_function_of_slab_underside_eV": 3.729, "vacuum_level_change_on_adding_sheet_eV": -0.342, "rigid_work_of_separation_J_per_m2": 0.25, "spacing_between_outer_planes_A": 3.501}, "largest_force_eV_per_A": 0.026, "structure_from_learned_potential": {"cell_A": [[4.999, 0.0, 0.0], [0.0, 17.317, 0.0], [0.0, 0.0, 24.101]], "symbols": ["B", "N", "B", "N", "B", "N", "B", "N", "B", "N", "B", "N", "B", "N", "B", "N", "B", "N", "B", "N", "B", "N", "B", "N", "B", "N", "B", "N", "B", "N", "B", "N", "Pb", "Pb", "Pb", "Pb", "Pb", "Pb", "Pb", "Pb", "Pb", "Pb", "Pb", "Pb", "Pb", "Pb", "Pb", "Pb", "Pb", "Pb", "Pb", "Pb", "Pb", "Pb", "Pb", "Pb", "Pb"], "positions_A": [[4.325, 9.387, 17.096], [4.325, 10.832, 17.081], [6.826, 9.389, 17.09], [6.825, 10.832, 17.085], [5.576, 11.554, 17.093], [5.576, 12.997, 17.094], [4.324, 13.718, 17.101], [4.324, 15.162, 17.094], [8.073, 11.554, 17.085], [8.074, 12.995, 17.092], [6.826, 13.717, 17.094], [6.824, 15.16, 17.088], [5.575, 15.881, 17.093], [5.575, 17.326, 17.08], [4.323, 18.047, 17.096], [4.324, 19.49, 17.096], [8.073, 15.882, 17.09], [8.074, 17.324, 17.088], [6.826, 18.047, 17.086], [6.825, 19.489, 17.087], [5.576, 20.211, 17.096], [5.576, 21.656, 17.086], [4.325, 22.376, 17.094], [4.326, 23.821, 17.092], [8.073, 20.211, 17.092], [8.076, 21.654, 17.086], [6.827, 22.376, 17.085], [6.827, 23.818, 17.085], [5.578, 24.541, 17.1], [5.576, 25.985, 17.097], [8.074, 24.541, 17.09], [8.075, 25.983, 17.085], [0.004, -0.009, 13.592], [-0.012, 3.445, 13.585], [-0.022, 6.916, 13.601], [0.001, 10.372, 13.585], [0.008, 13.847, 13.594], [2.499, 15.585, 12.087], [2.499, 1.732, 12.087], [2.499, 5.195, 12.087], [2.499, 8.658, 12.087], [2.499, 12.122, 12.087], [0.0, 13.853, 10.3], [0.0, 0.0, 10.3], [0.0, 3.463, 10.3], [0.0, 6.927, 10.3], [0.0, 10.39, 10.3], [2.499, 12.122, 8.53], [2.499, 15.585, 8.53], [2.499, 1.732, 8.53], [2.499, 5.195, 8.53], [2.499, 8.658, 8.53], [0.0, 10.39, 7.0], [0.0, 13.853, 7.0], [0.0, 0.0, 7.0], [0.0, 3.463, 7.0], [0.0, 6.927, 7.0]]}, "structure_after_dft": {"cell_A": [[4.999, 0.0, 0.0], [0.0, 17.317, 0.0], [0.0, 0.0, 24.101]], "symbols": ["B", "N", "B", "N", "B", "N", "B", "N", "B", "N", "B", "N", "B", "N", "B", "N", "B", "N", "B", "N", "B", "N", "B", "N", "B", "N", "B", "N", "B", "N", "B", "N", "Pb", "Pb", "Pb", "Pb", "Pb", "Pb", "Pb", "Pb", "Pb", "Pb", "Pb", "Pb", "Pb", "Pb", "Pb", "Pb", "Pb", "Pb", "Pb", "Pb", "Pb", "Pb", "Pb", "Pb", "Pb"], "positions_A": [[4.33, 9.389, 17.073], [4.331, 10.833, 17.078], [6.831, 9.39, 17.067], [6.83, 10.833, 17.069], [5.581, 11.554, 17.074], [5.58, 12.997, 17.081], [4.33, 13.719, 17.074], [4.331, 15.162, 17.077], [8.079, 11.555, 17.068], [8.08, 12.997, 17.07], [6.831, 13.719, 17.068], [6.83, 15.162, 17.067], [5.581, 15.882, 17.072], [5.58, 17.326, 17.079], [4.33, 18.048, 17.073], [4.331, 19.491, 17.078], [8.079, 15.883, 17.065], [8.08, 17.326, 17.068], [6.831, 18.048, 17.067], [6.83, 19.491, 17.067], [5.581, 20.212, 17.071], [5.581, 21.656, 17.075], [4.33, 22.377, 17.07], [4.331, 23.82, 17.077], [8.079, 20.212, 17.064], [8.08, 21.656, 17.064], [6.831, 22.377, 17.063], [6.831, 23.82, 17.065], [5.582, 24.542, 17.071], [5.581, 25.985, 17.078], [8.08, 24.542, 17.066], [8.08, 25.985, 17.072], [0.005, -0.013, 13.566], [-0.002, 3.454, 13.57], [-0.006, 6.915, 13.571], [0.001, 10.378, 13.57], [-0.001, 13.838, 13.571], [2.499, 15.585, 12.112], [2.499, 1.732, 12.112], [2.499, 5.195, 12.112], [2.499, 8.658, 12.112], [2.499, 12.122, 12.112], [0.0, 13.853, 10.314], [0.0, 0.0, 10.314], [0.0, 3.463, 10.314], [0.0, 6.927, 10.314], [0.0, 10.39, 10.314], [2.499, 12.122, 8.553], [2.499, 15.585, 8.553], [2.499, 1.732, 8.553], [2.499, 5.195, 8.553], [2.499, 8.658, 8.553], [0.0, 10.39, 7.074], [0.0, 13.853, 7.074], [0.0, 0.0, 7.074], [0.0, 3.463, 7.074], [0.0, 6.927, 7.074]]}}, {"contact_thickness": "6 planes", "contact_strains": [0.0091, -0.0113], "area_A2": 86.56, "weight": 0.5, "values": {"electron_barrier_eV": 2.455, "hole_barrier_eV": 3.166, "work_function_of_slab_underside_eV": 3.822, "vacuum_level_change_on_adding_sheet_eV": -0.348, "rigid_work_of_separation_J_per_m2": 0.252, "spacing_between_outer_planes_A": 3.512}, "largest_force_eV_per_A": 0.02, "structure_from_learned_potential": {"cell_A": [[4.999, 0.0, 0.0], [0.0, 17.317, 0.0], [0.0, 0.0, 25.953]], "symbols": ["B", "N", "B", "N", "B", "N", "B", "N", "B", "N", "B", "N", "B", "N", "B", "N", "B", "N", "B", "N", "B", "N", "B", "N", "B", "N", "B", "N", "B", "N", "B", "N", "Pb", "Pb", "Pb", "Pb", "Pb", "Pb", "Pb", "Pb", "Pb", "Pb", "Pb", "Pb", "Pb", "Pb", "Pb", "Pb", "Pb", "Pb", "Pb", "Pb", "Pb", "Pb", "Pb", "Pb", "Pb", "Pb", "Pb", "Pb", "Pb", "Pb"], "positions_A": [[4.339, 9.39, 18.95], [4.339, 10.834, 18.94], [6.841, 9.391, 18.944], [6.839, 10.834, 18.939], [5.59, 11.556, 18.947], [5.589, 12.999, 18.948], [4.337, 13.72, 18.953], [4.338, 15.164, 18.946], [8.087, 11.556, 18.941], [8.087, 12.998, 18.945], [6.839, 13.72, 18.947], [6.838, 15.162, 18.942], [5.589, 15.884, 18.947], [5.589, 17.328, 18.937], [4.337, 18.05, 18.949], [4.339, 19.492, 18.947], [8.086, 15.885, 18.946], [8.088, 17.327, 18.945], [6.84, 18.05, 18.942], [6.84, 19.491, 18.94], [5.59, 20.213, 18.948], [5.59, 21.658, 18.941], [4.339, 22.379, 18.948], [4.34, 23.823, 18.948], [8.088, 20.214, 18.945], [8.09, 21.657, 18.939], [6.841, 22.379, 18.941], [6.841, 23.821, 18.942], [5.592, 24.544, 18.952], [5.591, 25.987, 18.947], [8.088, 24.544, 18.946], [8.089, 25.985, 18.943], [-0.003, -0.006, 15.404], [-0.008, 3.451, 15.405], [-0.024, 6.919, 15.41], [0.001, 10.378, 15.4], [0.019, 13.856, 15.41], [2.499, 15.585, 13.987], [2.499, 1.732, 13.987], [2.499, 5.195, 13.987], [2.499, 8.658, 13.987], [2.499, 12.122, 13.987], [0.0, 13.853, 12.009], [0.0, 0.0, 12.009], [0.0, 3.463, 12.009], [0.0, 6.927, 12.009], [0.0, 10.39, 12.009], [2.499, 12.122, 10.446], [2.499, 15.585, 10.446], [2.499, 1.732, 10.446], [2.499, 5.195, 10.446], [2.499, 8.658, 10.446], [0.0, 10.39, 8.451], [0.0, 13.853, 8.451], [0.0, 0.0, 8.451], [0.0, 3.463, 8.451], [0.0, 6.927, 8.451], [2.499, 8.658, 7.0], [2.499, 12.122, 7.0], [2.499, 15.585, 7.0], [2.499, 1.732, 7.0], [2.499, 5.195, 7.0]]}, "structure_after_dft": {"cell_A": [[4.999, 0.0, 0.0], [0.0, 17.317, 0.0], [0.0, 0.0, 25.953]], "symbols": ["B", "N", "B", "N", "B", "N", "B", "N", "B", "N", "B", "N", "B", "N", "B", "N", "B", "N", "B", "N", "B", "N", "B", "N", "B", "N", "B", "N", "B", "N", "B", "N", "Pb", "Pb", "Pb", "Pb", "Pb", "Pb", "Pb", "Pb", "Pb", "Pb", "Pb", "Pb", "Pb", "Pb", "Pb", "Pb", "Pb", "Pb", "Pb", "Pb", "Pb", "Pb", "Pb", "Pb", "Pb", "Pb", "Pb", "Pb", "Pb", "Pb"], "positions_A": [[4.343, 9.39, 18.916], [4.343, 10.834, 18.921], [6.843, 9.391, 18.911], [6.843, 10.834, 18.915], [5.594, 11.556, 18.92], [5.593, 12.999, 18.929], [4.343, 13.72, 18.921], [4.343, 15.163, 18.92], [8.092, 11.556, 18.914], [8.092, 12.998, 18.917], [6.844, 13.72, 18.915], [6.843, 15.163, 18.91], [5.594, 15.884, 18.913], [5.593, 17.328, 18.916], [4.342, 18.05, 18.91], [4.343, 19.492, 18.918], [8.092, 15.884, 18.906], [8.092, 17.328, 18.904], [6.844, 18.05, 18.905], [6.843, 19.492, 18.909], [5.594, 20.213, 18.912], [5.593, 21.657, 18.917], [4.343, 22.378, 18.913], [4.343, 23.821, 18.923], [8.092, 20.214, 18.906], [8.093, 21.657, 18.906], [6.843, 22.378, 18.906], [6.843, 23.821, 18.91], [5.594, 24.543, 18.917], [5.593, 25.986, 18.923], [8.092, 24.543, 18.91], [8.092, 25.986, 18.911], [0.004, -0.011, 15.397], [-0.001, 3.455, 15.402], [0.002, 6.917, 15.402], [0.003, 10.384, 15.4], [-0.003, 13.836, 15.409], [2.499, 15.585, 13.978], [2.499, 1.732, 13.978], [2.499, 5.195, 13.978], [2.499, 8.658, 13.978], [2.499, 12.122, 13.978], [0.0, 13.853, 12.026], [0.0, 0.0, 12.026], [0.0, 3.463, 12.026], [0.0, 6.927, 12.026], [0.0, 10.39, 12.026], [2.499, 12.122, 10.486], [2.499, 15.585, 10.486], [2.499, 1.732, 10.486], [2.499, 5.195, 10.486], [2.499, 8.658, 10.486], [0.0, 10.39, 8.541], [0.0, 13.853, 8.541], [0.0, 0.0, 8.541], [0.0, 3.463, 8.541], [0.0, 6.927, 8.541], [2.499, 8.658, 7.105], [2.499, 12.122, 7.105], [2.499, 15.585, 7.105], [2.499, 1.732, 7.105], [2.499, 5.195, 7.105]]}}], "notes_on_the_results": {"notes": ["in the first cell, a second start, pressed to 2.2 Å from the contact, found no lower minimum close to it", "in the second cell, a second start, pressed to 2.2 Å from the contact, found no lower minimum close to it"]}, "run_times": ["starting structure from the learned potential PET-MAD, 2 runs (57 to 62 atoms): 31 to 33 s each on 16 vCPUs (AMD EPYC).", "r²SCAN+rVV10 relaxation in our DFT code, 4 runs (57 to 62 atoms): 158 to 1,011 s each on 16 vCPUs (AMD EPYC, Intel Xeon).", "r²SCAN+rVV10 single point in our DFT code, 2 runs (57 to 62 atoms): 90 to 116 s each on 16 vCPUs (AMD EPYC).", "r²SCAN+rVV10 single points on the whole and its two parts in our DFT code, 2 runs (57 to 62 atoms): 90 to 119 s each on 16 vCPUs (AMD EPYC)."]}